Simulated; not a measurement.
{"formula": "CH6N6O5", "space_group": "P-1", "property": "orbital make-up of the electronic states", "method": {"name": "r²SCAN+rVV10, with Löwdin's projections of the states", "program": "our DFT code", "known_error": "In our tests on 61 crystals, our DFT code and VASP agreed within 0.05 eV on a centre and 1 point on a share nine times in ten, but another choice of orbitals often changes a share by 10 to 60% of itself, and typically moves a centre by 0.1 eV, or by 0.3 for an early metal's d and 0.7 for a metal's p."}, "notes": ["Our DFT code projects the states on free atoms' orbitals, made orthogonal by Löwdin's method, and our own script averages over energy, so counts and shares are approximate.", "A shell's centre is the mean energy of the middle 80% of its filled states, over all its element's atoms, and its marks are the means around their 10% and 90% points. Its count includes its share of the bonds, so a formally empty shell has one too.", "What a shell has below the lowest energy that is counted, as in the 2s bands of N, O and F, is left out, so its count can be short.", "Energies are from the valence-band top, and states are counted down to −12 eV. A shell may have gaps between its marks, so its centre is a mean and needn't be a level. Weight in a distant band can pull a mark far out, and the centre too.", "The shares of the highest filled and the lowest empty state are means over any states that are degenerate with them. Those within 0.3 eV can differ, since a flatter band nearby can outweigh that state.", "The rest of the states lies in shells that aren't named, such as most elements' outer s, or in no orbital, as between the atoms.", "The remaining notes are on the crystal's structure and ground state.", "In a crystal of molecules, the gap in r²SCAN+rVV10 was typically 35 to 45% narrower than by G₀W₀ in our tests."], "caution": "The crystal's structure or ground state is in some doubt; see the notes after the results.", "values": {"filled_shells": {"C 2p": {"electrons_per_atom": 1.8, "centre_eV": -6.33, "lower_mark_eV": -9.7, "upper_mark_eV": -3.8}, "H 1s": {"electrons_per_atom": 0.4, "centre_eV": -7.73, "lower_mark_eV": -9.8, "upper_mark_eV": -4.7}, "O 2p": {"electrons_per_atom": 4.5, "centre_eV": -2.92, "lower_mark_eV": -8.1, "upper_mark_eV": -0.3}, "N 2p": {"electrons_per_atom": 3.0, "centre_eV": -5.83, "lower_mark_eV": -9.2, "upper_mark_eV": -0.7}}, "shares_within_0.3_eV_of_the_valence_band_top_percent": {"O 2p": 85, "N 2p": 13, "the rest": 2}, "shares_within_0.3_eV_of_the_conduction_band_bottom_percent": {"N 2p": 44, "O 2p": 39, "C 2p": 12, "H 1s": 2, "the rest": 4}, "shares_of_the_highest_filled_state_percent": {"O 2p": 79, "N 2p": 20, "the rest": 1}, "shares_of_the_lowest_empty_state_percent": {"N 2p": 42, "O 2p": 39, "C 2p": 12, "H 1s": 2, "the rest": 4}}, "structure": {"cell": {"a": 7.109, "b": 6.997, "c": 7.79, "alpha": 63.9, "beta": 64.99, "gamma": 66.63}, "sites": [["C", "2i", 0.1077, 0.239, 0.0578], ["H", "2i", 0.0181, 0.3016, 0.8225], ["H", "2i", 0.0838, 0.2441, 0.393], ["H", "2i", 0.293, 0.0212, 0.3733], ["H", "2i", 0.2731, 0.3345, 0.7649], ["H", "2i", 0.3368, 0.2663, 0.3172], ["H", "2i", 0.3665, 0.3459, 0.0065], ["O", "2i", 0.1556, 0.6086, 0.4235], ["O", "2i", 0.224, 0.8094, 0.983], ["O", "2i", 0.318, 0.9854, 0.6654], ["O", "2i", 0.4238, 0.7363, 0.3509], ["O", "2i", 0.47, 0.4834, 0.2377], ["N", "2i", 0.0423, 0.8514, 0.783], ["N", "2i", 0.1254, 0.3193, 0.8642], ["N", "2i", 0.1978, 0.8813, 0.8153], ["N", "2i", 0.2413, 0.1903, 0.3113], ["N", "2i", 0.2637, 0.2491, 0.1072], ["N", "2i", 0.3475, 0.6112, 0.3385]], "relaxed_in": "r²SCAN+rVV10", "starting_structure": "a measured one from the Crystallography Open Database"}, "ground_state": {"method": "r²SCAN+rVV10", "program": "our DFT code", "energy_above_hull_meV_per_atom": 491, "magnetic_order": "none"}, "notes_on_the_results": {"notes": ["The remaining notes are on the crystal's structure and ground state.", "Its volume ends 7% smaller than in the measured structure from which it began. The calculation leaves out thermal and zero-point expansion.", "Learned potentials relaxed some other structures of this formula and put them higher, and DFT didn't calculate them, so one may still be lower."]}, "run_times": {"this_property": ["Our DFT code, r²SCAN+rVV10 single point with density of states (36 atoms, 4×4×4 k-mesh, 9×9×9 k-mesh for the density of states): 84 s on 16 vCPUs (Intel Xeon)."]}}